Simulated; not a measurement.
{"material": "amorphous Nb₀.₆Ga₀.₄O₂.₁ on 4H-SiC", "family": "amorphous insulators on GaN and silicon carbide", "design": {"channel": "4H-SiC", "host": "Nb", "guest": "Ga", "share": 0.4, "nitrogen": 0}, "what": "one periodic stack of amorphous Nb₀.₆Ga₀.₄O₂.₁ and 4H-SiC(0001), with two interfaces", "formula": "Ga13Nb19C120H24O79Si120", "method": "Quenched from the melt with the learned potential PET-MAD, and partly relaxed in r²SCAN with the channel's inner planes held. The barriers use this stack's line-up, HSE06 edges for the channel, and dielectric-dependent PBE0 edges for the vibrating glass. The channel is two mirrored halves, whose backs are capped with hydrogen and face each other across a gap.", "check_against_measurements": {"summary": "Barriers for holes were compared with 18 photoemission values from three groups, mostly of simple oxides on GaN. A change of insulator within one group's values was 0.63 eV off, against 1.03 eV for predicting no change, but among the metal oxides alone it was hardly better than predicting no change. Barriers for electrons failed the same check (1.6 eV off, no better than no change), and oxynitrides, the interface's own dipole and the other properties are unchecked.", "properties": {"barrier for holes": {"bar": "missed, with an error in a change of 0.63 eV, where 0.5 was allowed and predicting no change gives 1.03", "least_change_taken_as_resolved": "0.65 eV"}}, "failed": {"barrier for electrons": "an error in a change of 1.63 eV, against a bar of 0.50 and 1.60 for predicting no change"}}, "known_limit": "Against 12 measured cases on GaN and SiC, ten of this method's conduction edges were within about 0.8 eV, as often high as low. MgO's was about 3 eV too low, and that of an oxide of Al and Ti 1.5 eV too high. So a change in the barrier for electrons between insulators was no better than predicting none.", "caveats": ["By our own rule, a cell is partly crystallised if its cations' strongest Bragg peak is over half a perfect crystal's. Glassy ones have 0.15 to 0.4 of it, and some lie between.", "The hybrid's gaps of these glasses can miss those of real films by about 2 eV either way. Silica's is 9.9 eV against a measured 8.9 (Afanas'ev and Stesmans, 2000), and MgO's barriers on GaN are 2.3 eV for holes and 0.1 for electrons, against a measured 1.2 and 2.8 (Supardan and colleagues, 2019)."], "quench_ps": 13.8, "partly_crystallised": false, "strongest_bragg_peak_of_the_cations": 0.24, "barriers_ev": {"electrons": -0.403, "holes": 2.818}, "r2scan_gap_at_one_k_point_ev": 1.326, "largest_force_left_ev_angstrom": 0.072, "structure_from_learned_potential": {"lattice_angstrom": [[9.228, 5.328, 0.0], [-9.228, 5.328, 0.0], [0.0, 0.0, 46.849]], "sites_fractional": [["Si", 0.0005, 0.5066, 0.5848], ["Si", 0.1672, 0.8372, 0.5838], ["Si", 0.9989, 0.0043, 0.5852], ["Si", 0.1669, 0.3373, 0.5861], ["Si", 0.3332, 0.6734, 0.5856], ["Si", 0.3306, 0.1684, 0.584], ["Si", 0.5028, 0.5051, 0.5853], ["Si", 0.6648, 0.8368, 0.5848], ["Si", 0.5037, 0.0051, 0.5851], ["Si", 0.6638, 0.3359, 0.5829], ["Si", 0.8301, 0.6729, 0.5867], ["Si", 0.8318, 0.1754, 0.5847], ["C", 0.167, 0.6708, 0.571], ["C", 0.3351, 0.0033, 0.5716], ["C", 0.1649, 0.1707, 0.5717], ["C", 0.3336, 0.5038, 0.5731], ["C", 0.4999, 0.8377, 0.5713], ["C", 0.4976, 0.337, 0.5709], ["C", 0.6661, 0.671, 0.5714], ["C", 0.832, 0.0055, 0.5723], ["C", 0.6657, 0.1707, 0.5703], ["C", 0.8319, 0.5055, 0.5723], ["C", 0.9986, 0.8362, 0.5722], ["C", 0.002, 0.3385, 0.5721], ["Si", 0.1669, 0.6674, 0.5311], ["Si", 0.3339, 0.0004, 0.5312], ["Si", 0.1662, 0.1677, 0.5313], ["Si", 0.3333, 0.5005, 0.5319], ["Si", 0.4999, 0.834, 0.5313], ["Si", 0.4994, 0.3341, 0.5309], ["Si", 0.6666, 0.6672, 0.5313], ["Si", 0.8329, 0.0009, 0.5316], ["Si", 0.6663, 0.1668, 0.5307], ["Si", 0.8332, 0.5015, 0.5316], ["Si", 0.9992, 0.8334, 0.5316], ["Si", 0.0007, 0.3341, 0.5315], ["C", 0.1667, 0.5, 0.5179], ["C", 0.3333, 0.8333, 0.5179], ["C", 0.1667, 1.0, 0.5179], ["C", 0.3333, 0.3333, 0.5179], ["C", 0.5, 0.6667, 0.5179], ["C", 0.5, 0.1667, 0.5179], ["C", 0.6667, 0.5, 0.5179], ["C", 0.8333, 0.8333, 0.5179], ["C", 0.6667, 1.0, 0.5179], ["C", 0.8333, 0.3333, 0.5179], ["C", 0.0, 0.6667, 0.5179], ["C", 0.0, 0.1667, 0.5179], ["Si", 0.1667, 0.5, 0.4775], ["Si", 0.3333, 0.8333, 0.4775], ["Si", 0.1667, 1.0, 0.4775], ["Si", 0.3333, 0.3333, 0.4775], ["Si", 0.5, 0.6667, 0.4775], ["Si", 0.5, 0.1667, 0.4775], ["Si", 0.6667, 0.5, 0.4775], ["Si", 0.8333, 0.8333, 0.4775], ["Si", 0.6667, 1.0, 0.4775], ["Si", 0.8333, 0.3333, 0.4775], ["Si", 0.0, 0.6667, 0.4775], ["Si", 0.0, 0.1667, 0.4775], ["C", 0.1667, 0.6667, 0.464], ["C", 0.3333, 0.0, 0.464], ["C", 0.1667, 0.1667, 0.464], ["C", 0.3333, 0.5, 0.464], ["C", 0.5, 0.8333, 0.464], ["C", 0.5, 0.3333, 0.464], ["C", 0.6667, 0.6667, 0.464], ["C", 0.8333, 0.0, 0.464], ["C", 0.6667, 0.1667, 0.464], ["C", 0.8333, 0.5, 0.464], ["C", 0.0, 0.8333, 0.464], ["C", 0.0, 0.3333, 0.464], ["Si", 0.1667, 0.6667, 0.4237], ["Si", 0.3333, 0.0, 0.4237], ["Si", 0.1667, 0.1667, 0.4237], ["Si", 0.3333, 0.5, 0.4237], ["Si", 0.5, 0.8333, 0.4237], ["Si", 0.5, 0.3333, 0.4237], ["Si", 0.6667, 0.6667, 0.4237], ["Si", 0.8333, 0.0, 0.4237], ["Si", 0.6667, 0.1667, 0.4237], ["Si", 0.8333, 0.5, 0.4237], ["Si", 0.0, 0.8333, 0.4237], ["Si", 0.0, 0.3333, 0.4237], ["C", 1.0, 0.5, 0.4104], ["C", 0.1667, 0.8333, 0.4104], ["C", 0.0, 0.0, 0.4104], ["C", 0.1667, 0.3333, 0.4104], ["C", 0.3333, 0.6667, 0.4104], ["C", 0.3333, 0.1667, 0.4104], ["C", 0.5, 0.5, 0.4104], ["C", 0.6667, 0.8333, 0.4104], ["C", 0.5, 1.0, 0.4104], ["C", 0.6667, 0.3333, 0.4104], ["C", 0.8333, 0.6667, 0.4104], ["C", 0.8333, 0.1667, 0.4104], ["Si", 1.0, 0.5, 0.37], ["Si", 0.1667, 0.8333, 0.37], ["Si", 0.0, 0.0, 0.37], ["Si", 0.1667, 0.3333, 0.37], ["Si", 0.3333, 0.6667, 0.37], ["Si", 0.3333, 0.1667, 0.37], ["Si", 0.5, 0.5, 0.37], ["Si", 0.6667, 0.8333, 0.37], ["Si", 0.5, 1.0, 0.37], ["Si", 0.6667, 0.3333, 0.37], ["Si", 0.8333, 0.6667, 0.37], ["Si", 0.8333, 0.1667, 0.37], ["C", 0.1667, 0.6667, 0.3565], ["C", 0.3333, 0.0, 0.3565], ["C", 0.1667, 0.1667, 0.3565], ["C", 0.3333, 0.5, 0.3565], ["C", 0.5, 0.8333, 0.3565], ["C", 0.5, 0.3333, 0.3565], ["C", 0.6667, 0.6667, 0.3565], ["C", 0.8333, 0.0, 0.3565], ["C", 0.6667, 0.1667, 0.3565], ["C", 0.8333, 0.5, 0.3565], ["C", 0.0, 0.8333, 0.3565], ["C", 0.0, 0.3333, 0.3565], ["H", 0.1667, 0.6667, 0.3337], ["H", 0.3333, 0.0, 0.3337], ["H", 0.1667, 0.1667, 0.3337], ["H", 0.3333, 0.5, 0.3337], ["H", 0.5, 0.8333, 0.3337], ["H", 0.5, 0.3333, 0.3337], ["H", 0.6667, 0.6667, 0.3337], ["H", 0.8333, 0.0, 0.3337], ["H", 0.6667, 0.1667, 0.3337], ["H", 0.8333, 0.5, 0.3337], ["H", 0.0, 0.8333, 0.3337], ["H", 0.0, 0.3333, 0.3337], ["Si", 0.9986, 0.4999, 0.0007], ["Si", 0.1691, 0.8358, 0.0005], ["Si", 0.9964, 0.0004, 0.9985], ["Si", 0.1682, 0.3312, 0.9983], ["Si", 0.3285, 0.6665, 0.9992], ["Si", 0.3337, 0.1666, 0.0014], ["Si", 0.4955, 0.4991, 1.0], ["Si", 0.6659, 0.8338, 0.0], ["Si", 0.498, 0.9992, 0.0015], ["Si", 0.6639, 0.3373, 0.9987], ["Si", 0.8267, 0.6649, 0.9991], ["Si", 0.8277, 0.1653, 0.9983], ["C", 0.1644, 0.6673, 0.0141], ["C", 0.333, 0.0008, 0.0146], ["C", 0.1648, 0.1649, 0.013], ["C", 0.3297, 0.4999, 0.0128], ["C", 0.4975, 0.8317, 0.0132], ["C", 0.4986, 0.3343, 0.0139], ["C", 0.6629, 0.6656, 0.0137], ["C", 0.832, 0.0017, 0.0133], ["C", 0.6648, 0.1696, 0.0128], ["C", 0.8314, 0.5005, 0.013], ["C", 0.9975, 0.8327, 0.0118], ["C", 0.9991, 0.331, 0.0117], ["Si", 0.1664, 0.6668, 0.0538], ["Si", 0.3332, 0.0001, 0.0543], ["Si", 0.1659, 0.1664, 0.0534], ["Si", 0.3326, 0.5, 0.0533], ["Si", 0.4995, 0.8326, 0.0535], ["Si", 0.5002, 0.3336, 0.0538], ["Si", 0.666, 0.6665, 0.0536], ["Si", 0.8334, 0.0006, 0.0533], ["Si", 0.6667, 0.1677, 0.0533], ["Si", 0.8328, 0.5002, 0.0534], ["Si", 0.9991, 0.833, 0.053], ["Si", 0.0, 0.3324, 0.0529], ["C", 0.1667, 0.5, 0.0671], ["C", 0.3333, 0.8333, 0.0671], ["C", 0.1667, 1.0, 0.0671], ["C", 0.3333, 0.3333, 0.0671], ["C", 0.5, 0.6667, 0.0671], ["C", 0.5, 0.1667, 0.0671], ["C", 0.6667, 0.5, 0.0671], ["C", 0.8333, 0.8333, 0.0671], ["C", 0.6667, 1.0, 0.0671], ["C", 0.8333, 0.3333, 0.0671], ["C", 0.0, 0.6667, 0.0671], ["C", 0.0, 0.1667, 0.0671], ["Si", 0.1667, 0.5, 0.1075], ["Si", 0.3333, 0.8333, 0.1075], ["Si", 0.1667, 1.0, 0.1075], ["Si", 0.3333, 0.3333, 0.1075], ["Si", 0.5, 0.6667, 0.1075], ["Si", 0.5, 0.1667, 0.1075], ["Si", 0.6667, 0.5, 0.1075], ["Si", 0.8333, 0.8333, 0.1075], ["Si", 0.6667, 1.0, 0.1075], ["Si", 0.8333, 0.3333, 0.1075], ["Si", 0.0, 0.6667, 0.1075], ["Si", 0.0, 0.1667, 0.1075], ["C", 0.1667, 0.6667, 0.121], ["C", 0.3333, 0.0, 0.121], ["C", 0.1667, 0.1667, 0.121], ["C", 0.3333, 0.5, 0.121], ["C", 0.5, 0.8333, 0.121], ["C", 0.5, 0.3333, 0.121], ["C", 0.6667, 0.6667, 0.121], ["C", 0.8333, 0.0, 0.121], ["C", 0.6667, 0.1667, 0.121], ["C", 0.8333, 0.5, 0.121], ["C", 0.0, 0.8333, 0.121], ["C", 0.0, 0.3333, 0.121], ["Si", 0.1667, 0.6667, 0.1612], ["Si", 0.3333, 0.0, 0.1612], ["Si", 0.1667, 0.1667, 0.1612], ["Si", 0.3333, 0.5, 0.1612], ["Si", 0.5, 0.8333, 0.1612], ["Si", 0.5, 0.3333, 0.1612], ["Si", 0.6667, 0.6667, 0.1612], ["Si", 0.8333, 0.0, 0.1612], ["Si", 0.6667, 0.1667, 0.1612], ["Si", 0.8333, 0.5, 0.1612], ["Si", 0.0, 0.8333, 0.1612], ["Si", 0.0, 0.3333, 0.1612], ["C", 1.0, 0.5, 0.1746], ["C", 0.1667, 0.8333, 0.1746], ["C", 0.0, 0.0, 0.1746], ["C", 0.1667, 0.3333, 0.1746], ["C", 0.3333, 0.6667, 0.1746], ["C", 0.3333, 0.1667, 0.1746], ["C", 0.5, 0.5, 0.1746], ["C", 0.6667, 0.8333, 0.1746], ["C", 0.5, 1.0, 0.1746], ["C", 0.6667, 0.3333, 0.1746], ["C", 0.8333, 0.6667, 0.1746], ["C", 0.8333, 0.1667, 0.1746], ["Si", 1.0, 0.5, 0.215], ["Si", 0.1667, 0.8333, 0.215], ["Si", 0.0, 0.0, 0.215], ["Si", 0.1667, 0.3333, 0.215], ["Si", 0.3333, 0.6667, 0.215], ["Si", 0.3333, 0.1667, 0.215], ["Si", 0.5, 0.5, 0.215], ["Si", 0.6667, 0.8333, 0.215], ["Si", 0.5, 1.0, 0.215], ["Si", 0.6667, 0.3333, 0.215], ["Si", 0.8333, 0.6667, 0.215], ["Si", 0.8333, 0.1667, 0.215], ["C", 0.1667, 0.6667, 0.2284], ["C", 0.3333, 0.0, 0.2284], ["C", 0.1667, 0.1667, 0.2284], ["C", 0.3333, 0.5, 0.2284], ["C", 0.5, 0.8333, 0.2284], ["C", 0.5, 0.3333, 0.2284], ["C", 0.6667, 0.6667, 0.2284], ["C", 0.8333, 0.0, 0.2284], ["C", 0.6667, 0.1667, 0.2284], ["C", 0.8333, 0.5, 0.2284], ["C", 0.0, 0.8333, 0.2284], ["C", 0.0, 0.3333, 0.2284], ["H", 0.1667, 0.6667, 0.2513], ["H", 0.3333, 0.0, 0.2513], ["H", 0.1667, 0.1667, 0.2513], ["H", 0.3333, 0.5, 0.2513], ["H", 0.5, 0.8333, 0.2513], ["H", 0.5, 0.3333, 0.2513], ["H", 0.6667, 0.6667, 0.2513], ["H", 0.8333, 0.0, 0.2513], ["H", 0.6667, 0.1667, 0.2513], ["H", 0.8333, 0.5, 0.2513], ["H", 0.0, 0.8333, 0.2513], ["H", 0.0, 0.3333, 0.2513], ["O", 0.5281, 0.1078, 0.9194], ["Nb", 0.6278, 0.7845, 0.8901], ["O", 0.1702, 0.3408, 0.6228], ["O", 0.4268, 0.4901, 0.7706], ["O", 0.4576, 0.7841, 0.8913], ["O", 0.0189, 0.8219, 0.7503], ["O", 0.6619, 0.3602, 0.9638], ["O", 0.8203, 0.3635, 0.6673], ["O", 0.1098, 0.466, 0.6741], ["O", 0.8155, 0.8139, 0.7971], ["O", 0.1942, 0.7959, 0.7901], ["Nb", 0.2104, 0.8623, 0.6579], ["O", 0.1682, 0.0003, 0.6716], ["O", 0.1613, 0.56, 0.9063], ["O", 0.8271, 0.8706, 0.6721], ["Nb", 0.6898, 0.223, 0.7918], ["O", 0.8142, 0.684, 0.6216], ["O", 0.7244, 0.9751, 0.9165], ["O", 0.0528, 0.6955, 0.672], ["Nb", 0.5235, 0.8852, 0.7465], ["O", 0.8114, 0.1601, 0.9636], ["O", 0.6541, 0.5412, 0.6761], ["O", 0.0227, 0.1598, 0.6731], ["Ga", 0.8301, 0.9192, 0.9415], ["O", 0.6243, 0.071, 0.7644], ["O", 0.9438, 0.2827, 0.8708], ["Ga", 0.006, 0.9889, 0.6562], ["Ga", 0.5814, 0.4605, 0.7608], ["O", 0.0611, 0.5768, 0.7316], ["O", 0.4864, 0.483, 0.9652], ["Nb", 0.1806, 0.3405, 0.6628], ["O", 0.3593, 0.3506, 0.6686], ["Ga", 0.8265, 0.1269, 0.8474], ["Nb", 0.8211, 0.0538, 0.7008], ["O", 0.3248, 0.9105, 0.7338], ["Ga", 0.6543, 0.0651, 0.9399], ["O", 0.1973, 0.8479, 0.9658], ["O", 0.8672, 0.7296, 0.8542], ["O", 0.2397, 0.0905, 0.9184], ["Nb", 0.1636, 0.7634, 0.7493], ["O", 0.3053, 0.6624, 0.9647], ["Nb", 0.0626, 0.294, 0.7973], ["O", 0.0062, 0.5086, 0.9658], ["Nb", 0.2661, 0.7441, 0.8778], ["O", 0.8754, 0.9656, 0.7296], ["O", 0.2871, 0.8389, 0.9174], ["Nb", 0.9128, 0.7105, 0.892], ["O", 0.7625, 0.9428, 0.8584], ["O", 0.2282, 0.5873, 0.8541], ["O", 0.8205, 0.2016, 0.6189], ["Ga", 0.5157, 0.3689, 0.6924], ["O", 0.7113, 0.0608, 0.6666], ["O", 0.9999, 0.0133, 0.6193], ["O", 0.0965, 0.75, 0.8749], ["Nb", 0.3488, 0.0154, 0.9368], ["Ga", 0.766, 0.7989, 0.8352], ["Ga", 0.4783, 0.3206, 0.6363], ["O", 0.8726, 0.8487, 0.9075], ["O", 0.6715, 0.8405, 0.9657], ["Nb", 0.6904, 0.2016, 0.6477], ["O", 0.5241, 0.0102, 0.6204], ["O", 0.8929, 0.3067, 0.7838], ["O", 0.4939, 0.0001, 0.9664], ["Nb", 0.1446, 0.648, 0.9404], ["O", 0.1695, 0.3271, 0.8372], ["O", 0.0124, 0.6966, 0.9265], ["Nb", 0.2899, 0.278, 0.9338], ["O", 0.3286, 0.1703, 0.6186], ["O", 0.3365, 0.6876, 0.6199], ["O", 0.6215, 0.9491, 0.7123], ["Nb", 0.6499, 0.5053, 0.9385], ["O", 0.8968, 0.2382, 0.7149], ["O", 0.7305, 0.6222, 0.7453], ["O", 0.4742, 0.3564, 0.9197], ["O", 0.5952, 0.6805, 0.8558], ["Ga", 0.4883, 0.8292, 0.6412], ["O", 0.9325, 0.1254, 0.8163], ["O", 0.5179, 0.5013, 0.6208], ["O", 0.1867, 0.32, 0.9635], ["Ga", 0.0608, 0.4248, 0.7151], ["O", 0.6515, 0.3723, 0.7831], ["Ga", 0.3644, 0.617, 0.7832], ["O", 0.5313, 0.2399, 0.6675], ["O", 0.9917, 0.0016, 0.9637], ["O", 0.2137, 0.3284, 0.9016], ["O", 0.2106, 0.385, 0.7127], ["O", 0.4594, 0.3445, 0.7299], ["Nb", 0.6818, 0.6938, 0.6522], ["O", 0.0078, 0.5188, 0.6187], ["O", 0.1425, 0.2396, 0.7677], ["O", 0.7021, 0.1762, 0.8293], ["Nb", 0.8328, 0.8101, 0.7577], ["O", 0.6516, 0.8259, 0.6198], ["O", 0.6448, 0.3216, 0.6179], ["Nb", 0.142, 0.3945, 0.8711], ["O", 0.3393, 0.1619, 0.9662], ["O", 0.3815, 0.8753, 0.6678], ["Ga", 0.2933, 0.3545, 0.7435], ["O", 0.7622, 0.5264, 0.9046], ["O", 0.633, 0.8063, 0.7568], ["Ga", 0.9861, 0.5207, 0.6557], ["O", 0.7949, 0.6513, 0.9644], ["O", 0.3399, 0.6986, 0.7499], ["O", 0.1739, 0.8459, 0.6189], ["O", 0.4559, 0.0898, 0.8004], ["O", 0.5287, 0.7101, 0.6651], ["O", 0.6066, 0.6497, 0.9177], ["Nb", 0.3657, 0.9051, 0.8115], ["O", 0.1825, 0.4993, 0.7952], ["O", 0.4617, 0.806, 0.7993], ["O", 0.3568, 0.9029, 0.8509]]}, "structure_after_r2scan": {"lattice_angstrom": [[9.228, 5.328, 0.0], [-9.228, 5.328, 0.0], [0.0, 0.0, 46.849]], "sites_fractional": [["Si", 0.0013, 0.5029, 0.585], ["Si", 0.1673, 0.8339, 0.5838], ["Si", 0.9998, 0.0012, 0.5848], ["Si", 0.1677, 0.3337, 0.586], ["Si", 0.3332, 0.6706, 0.5858], ["Si", 0.3308, 0.165, 0.584], ["Si", 0.5042, 0.5017, 0.5853], ["Si", 0.6655, 0.8329, 0.5846], ["Si", 0.5045, 0.0019, 0.585], ["Si", 0.6657, 0.3325, 0.5832], ["Si", 0.8319, 0.6702, 0.5862], ["Si", 0.8328, 0.1715, 0.5845], ["C", 0.167, 0.6676, 0.5712], ["C", 0.3355, 0.0004, 0.5717], ["C", 0.1658, 0.168, 0.5715], ["C", 0.3348, 0.5015, 0.5735], ["C", 0.5004, 0.8345, 0.5714], ["C", 0.499, 0.3338, 0.5711], ["C", 0.6669, 0.6679, 0.5713], ["C", 0.8325, 0.0021, 0.5723], ["C", 0.6668, 0.1678, 0.5704], ["C", 0.8331, 0.5025, 0.5724], ["C", 0.9997, 0.834, 0.5719], ["C", 0.0027, 0.3355, 0.5722], ["Si", 0.1668, 0.6668, 0.5312], ["Si", 0.3341, 0.9999, 0.5313], ["Si", 0.1663, 0.1672, 0.5313], ["Si", 0.3335, 0.5001, 0.5319], ["Si", 0.4999, 0.8335, 0.5313], ["Si", 0.4997, 0.3336, 0.531], ["Si", 0.6666, 0.6666, 0.5312], ["Si", 0.8328, 0.0004, 0.5315], ["Si", 0.6664, 0.1663, 0.5307], ["Si", 0.8334, 0.5009, 0.5316], ["Si", 0.9994, 0.8329, 0.5314], ["Si", 0.0008, 0.3336, 0.5315], ["C", 0.1667, 0.5, 0.5179], ["C", 0.3333, 0.8333, 0.5179], ["C", 0.1667, 1.0, 0.5179], ["C", 0.3333, 0.3333, 0.5179], ["C", 0.5, 0.6667, 0.5179], ["C", 0.5, 0.1667, 0.5179], ["C", 0.6667, 0.5, 0.5179], ["C", 0.8333, 0.8333, 0.5179], ["C", 0.6667, 1.0, 0.5179], ["C", 0.8333, 0.3333, 0.5179], ["C", 0.0, 0.6667, 0.5179], ["C", 0.0, 0.1667, 0.5179], ["Si", 0.1667, 0.5, 0.4775], ["Si", 0.3333, 0.8333, 0.4775], ["Si", 0.1667, 1.0, 0.4775], ["Si", 0.3333, 0.3333, 0.4775], ["Si", 0.5, 0.6667, 0.4775], ["Si", 0.5, 0.1667, 0.4775], ["Si", 0.6667, 0.5, 0.4775], ["Si", 0.8333, 0.8333, 0.4775], ["Si", 0.6667, 1.0, 0.4775], ["Si", 0.8333, 0.3333, 0.4775], ["Si", 0.0, 0.6667, 0.4775], ["Si", 0.0, 0.1667, 0.4775], ["C", 0.1667, 0.6667, 0.464], ["C", 0.3333, 0.0, 0.464], ["C", 0.1667, 0.1667, 0.464], ["C", 0.3333, 0.5, 0.464], ["C", 0.5, 0.8333, 0.464], ["C", 0.5, 0.3333, 0.464], ["C", 0.6667, 0.6667, 0.464], ["C", 0.8333, 0.0, 0.464], ["C", 0.6667, 0.1667, 0.464], ["C", 0.8333, 0.5, 0.464], ["C", 0.0, 0.8333, 0.464], ["C", 0.0, 0.3333, 0.464], ["Si", 0.1667, 0.6667, 0.4237], ["Si", 0.3333, 0.0, 0.4237], ["Si", 0.1667, 0.1667, 0.4237], ["Si", 0.3333, 0.5, 0.4237], ["Si", 0.5, 0.8333, 0.4237], ["Si", 0.5, 0.3333, 0.4237], ["Si", 0.6667, 0.6667, 0.4237], ["Si", 0.8333, 0.0, 0.4237], ["Si", 0.6667, 0.1667, 0.4237], ["Si", 0.8333, 0.5, 0.4237], ["Si", 0.0, 0.8333, 0.4237], ["Si", 0.0, 0.3333, 0.4237], ["C", 1.0, 0.5, 0.4104], ["C", 0.1667, 0.8333, 0.4104], ["C", 0.0, 0.0, 0.4104], ["C", 0.1667, 0.3333, 0.4104], ["C", 0.3333, 0.6667, 0.4104], ["C", 0.3333, 0.1667, 0.4104], ["C", 0.5, 0.5, 0.4104], ["C", 0.6667, 0.8333, 0.4104], ["C", 0.5, 1.0, 0.4104], ["C", 0.6667, 0.3333, 0.4104], ["C", 0.8333, 0.6667, 0.4104], ["C", 0.8333, 0.1667, 0.4104], ["Si", 1.0, 0.5, 0.37], ["Si", 0.1667, 0.8333, 0.37], ["Si", 0.0, 0.0, 0.37], ["Si", 0.1667, 0.3333, 0.37], ["Si", 0.3333, 0.6667, 0.37], ["Si", 0.3333, 0.1667, 0.37], ["Si", 0.5, 0.5, 0.37], ["Si", 0.6667, 0.8333, 0.37], ["Si", 0.5, 1.0, 0.37], ["Si", 0.6667, 0.3333, 0.37], ["Si", 0.8333, 0.6667, 0.37], ["Si", 0.8333, 0.1667, 0.37], ["C", 0.1667, 0.6667, 0.3565], ["C", 0.3333, 0.0, 0.3565], ["C", 0.1667, 0.1667, 0.3565], ["C", 0.3333, 0.5, 0.3565], ["C", 0.5, 0.8333, 0.3565], ["C", 0.5, 0.3333, 0.3565], ["C", 0.6667, 0.6667, 0.3565], ["C", 0.8333, 0.0, 0.3565], ["C", 0.6667, 0.1667, 0.3565], ["C", 0.8333, 0.5, 0.3565], ["C", 0.0, 0.8333, 0.3565], ["C", 0.0, 0.3333, 0.3565], ["H", 0.1667, 0.6667, 0.3337], ["H", 0.3333, 0.0, 0.3337], ["H", 0.1667, 0.1667, 0.3337], ["H", 0.3333, 0.5, 0.3337], ["H", 0.5, 0.8333, 0.3337], ["H", 0.5, 0.3333, 0.3337], ["H", 0.6667, 0.6667, 0.3337], ["H", 0.8333, 0.0, 0.3337], ["H", 0.6667, 0.1667, 0.3337], ["H", 0.8333, 0.5, 0.3337], ["H", 0.0, 0.8333, 0.3337], ["H", 0.0, 0.3333, 0.3337], ["Si", 0.9999, 0.4971, 0.0008], ["Si", 0.1702, 0.8322, 0.0002], ["Si", 0.9985, 0.9994, 0.9985], ["Si", 0.1709, 0.329, 0.9987], ["Si", 0.3303, 0.6639, 0.0], ["Si", 0.3337, 0.1625, 0.0011], ["Si", 0.4993, 0.5012, 0.0017], ["Si", 0.6678, 0.833, 0.0005], ["Si", 0.4992, 0.9965, 0.0019], ["Si", 0.6637, 0.3346, 0.9992], ["Si", 0.8284, 0.6637, 0.9992], ["Si", 0.8292, 0.1642, 0.9984], ["C", 0.1651, 0.6648, 0.0141], ["C", 0.3336, 0.9978, 0.0144], ["C", 0.1662, 0.1626, 0.013], ["C", 0.3311, 0.4981, 0.0133], ["C", 0.499, 0.8296, 0.0135], ["C", 0.498, 0.3319, 0.0137], ["C", 0.6669, 0.6668, 0.0143], ["C", 0.8341, 0.0009, 0.0132], ["C", 0.6655, 0.1678, 0.0129], ["C", 0.8325, 0.4987, 0.0127], ["C", 0.9994, 0.8314, 0.0114], ["C", 0.0009, 0.3291, 0.0117], ["Si", 0.1664, 0.6664, 0.0539], ["Si", 0.3332, 0.9996, 0.0542], ["Si", 0.1661, 0.1658, 0.0535], ["Si", 0.3324, 0.4995, 0.0536], ["Si", 0.4997, 0.8321, 0.0538], ["Si", 0.4997, 0.3328, 0.0538], ["Si", 0.667, 0.6671, 0.054], ["Si", 0.8339, 0.0005, 0.0534], ["Si", 0.6667, 0.1674, 0.0534], ["Si", 0.8329, 0.4998, 0.0534], ["Si", 0.9995, 0.8327, 0.0529], ["Si", 0.0003, 0.3319, 0.053], ["C", 0.1667, 0.5, 0.0671], ["C", 0.3333, 0.8333, 0.0671], ["C", 0.1667, 1.0, 0.0671], ["C", 0.3333, 0.3333, 0.0671], ["C", 0.5, 0.6667, 0.0671], ["C", 0.5, 0.1667, 0.0671], ["C", 0.6667, 0.5, 0.0671], ["C", 0.8333, 0.8333, 0.0671], ["C", 0.6667, 1.0, 0.0671], ["C", 0.8333, 0.3333, 0.0671], ["C", 0.0, 0.6667, 0.0671], ["C", 0.0, 0.1667, 0.0671], ["Si", 0.1667, 0.5, 0.1075], ["Si", 0.3333, 0.8333, 0.1075], ["Si", 0.1667, 1.0, 0.1075], ["Si", 0.3333, 0.3333, 0.1075], ["Si", 0.5, 0.6667, 0.1075], ["Si", 0.5, 0.1667, 0.1075], ["Si", 0.6667, 0.5, 0.1075], ["Si", 0.8333, 0.8333, 0.1075], ["Si", 0.6667, 1.0, 0.1075], ["Si", 0.8333, 0.3333, 0.1075], ["Si", 0.0, 0.6667, 0.1075], ["Si", 0.0, 0.1667, 0.1075], ["C", 0.1667, 0.6667, 0.121], ["C", 0.3333, 0.0, 0.121], ["C", 0.1667, 0.1667, 0.121], ["C", 0.3333, 0.5, 0.121], ["C", 0.5, 0.8333, 0.121], ["C", 0.5, 0.3333, 0.121], ["C", 0.6667, 0.6667, 0.121], ["C", 0.8333, 0.0, 0.121], ["C", 0.6667, 0.1667, 0.121], ["C", 0.8333, 0.5, 0.121], ["C", 0.0, 0.8333, 0.121], ["C", 0.0, 0.3333, 0.121], ["Si", 0.1667, 0.6667, 0.1612], ["Si", 0.3333, 0.0, 0.1612], ["Si", 0.1667, 0.1667, 0.1612], ["Si", 0.3333, 0.5, 0.1612], ["Si", 0.5, 0.8333, 0.1612], ["Si", 0.5, 0.3333, 0.1612], ["Si", 0.6667, 0.6667, 0.1612], ["Si", 0.8333, 0.0, 0.1612], ["Si", 0.6667, 0.1667, 0.1612], ["Si", 0.8333, 0.5, 0.1612], ["Si", 0.0, 0.8333, 0.1612], ["Si", 0.0, 0.3333, 0.1612], ["C", 1.0, 0.5, 0.1746], ["C", 0.1667, 0.8333, 0.1746], ["C", 0.0, 0.0, 0.1746], ["C", 0.1667, 0.3333, 0.1746], ["C", 0.3333, 0.6667, 0.1746], ["C", 0.3333, 0.1667, 0.1746], ["C", 0.5, 0.5, 0.1746], ["C", 0.6667, 0.8333, 0.1746], ["C", 0.5, 1.0, 0.1746], ["C", 0.6667, 0.3333, 0.1746], ["C", 0.8333, 0.6667, 0.1746], ["C", 0.8333, 0.1667, 0.1746], ["Si", 1.0, 0.5, 0.215], ["Si", 0.1667, 0.8333, 0.215], ["Si", 0.0, 0.0, 0.215], ["Si", 0.1667, 0.3333, 0.215], ["Si", 0.3333, 0.6667, 0.215], ["Si", 0.3333, 0.1667, 0.215], ["Si", 0.5, 0.5, 0.215], ["Si", 0.6667, 0.8333, 0.215], ["Si", 0.5, 1.0, 0.215], ["Si", 0.6667, 0.3333, 0.215], ["Si", 0.8333, 0.6667, 0.215], ["Si", 0.8333, 0.1667, 0.215], ["C", 0.1667, 0.6667, 0.2284], ["C", 0.3333, 0.0, 0.2284], ["C", 0.1667, 0.1667, 0.2284], ["C", 0.3333, 0.5, 0.2284], ["C", 0.5, 0.8333, 0.2284], ["C", 0.5, 0.3333, 0.2284], ["C", 0.6667, 0.6667, 0.2284], ["C", 0.8333, 0.0, 0.2284], ["C", 0.6667, 0.1667, 0.2284], ["C", 0.8333, 0.5, 0.2284], ["C", 0.0, 0.8333, 0.2284], ["C", 0.0, 0.3333, 0.2284], ["H", 0.1667, 0.6667, 0.2513], ["H", 0.3333, 0.0, 0.2513], ["H", 0.1667, 0.1667, 0.2513], ["H", 0.3333, 0.5, 0.2513], ["H", 0.5, 0.8333, 0.2513], ["H", 0.5, 0.3333, 0.2513], ["H", 0.6667, 0.6667, 0.2513], ["H", 0.8333, 0.0, 0.2513], ["H", 0.6667, 0.1667, 0.2513], ["H", 0.8333, 0.5, 0.2513], ["H", 0.0, 0.8333, 0.2513], ["H", 0.0, 0.3333, 0.2513], ["O", 0.5304, 0.0909, 0.9199], ["Nb", 0.6374, 0.7776, 0.8899], ["O", 0.1716, 0.3323, 0.6227], ["O", 0.4326, 0.4581, 0.7712], ["O", 0.4733, 0.7888, 0.8873], ["O", 0.0264, 0.7918, 0.7495], ["O", 0.6568, 0.3569, 0.9641], ["O", 0.8218, 0.3475, 0.6682], ["O", 0.1093, 0.4406, 0.6749], ["O", 0.8277, 0.7891, 0.7969], ["O", 0.1941, 0.7546, 0.7892], ["Nb", 0.2156, 0.8436, 0.6575], ["O", 0.1682, 0.9766, 0.6718], ["O", 0.1708, 0.5399, 0.9069], ["O", 0.8309, 0.8574, 0.6711], ["Nb", 0.6951, 0.188, 0.7894], ["O", 0.8181, 0.6808, 0.6212], ["O", 0.7341, 0.9661, 0.9164], ["O", 0.065, 0.6759, 0.6728], ["Nb", 0.5275, 0.8475, 0.7456], ["O", 0.8137, 0.1609, 0.9637], ["O", 0.6556, 0.5272, 0.6756], ["O", 0.0294, 0.1391, 0.6725], ["Ga", 0.8328, 0.9016, 0.9418], ["O", 0.6354, 0.0365, 0.7622], ["O", 0.9394, 0.2745, 0.8669], ["Ga", 0.0116, 0.9694, 0.6546], ["Ga", 0.5863, 0.4305, 0.7607], ["O", 0.0619, 0.5407, 0.7326], ["O", 0.5064, 0.5062, 0.9673], ["Nb", 0.1835, 0.321, 0.6623], ["O", 0.3649, 0.3368, 0.6683], ["Ga", 0.8313, 0.1062, 0.8462], ["Nb", 0.8225, 0.0182, 0.6995], ["O", 0.3339, 0.8757, 0.7344], ["Ga", 0.6585, 0.0488, 0.9409], ["O", 0.1993, 0.8368, 0.9654], ["O", 0.8904, 0.7214, 0.8543], ["O", 0.2343, 0.0579, 0.9174], ["Nb", 0.1671, 0.7294, 0.7488], ["O", 0.3097, 0.6558, 0.9652], ["Nb", 0.0699, 0.264, 0.7969], ["O", 0.0103, 0.5007, 0.9659], ["Nb", 0.269, 0.721, 0.8776], ["O", 0.8778, 0.9327, 0.7289], ["O", 0.2938, 0.8184, 0.917], ["Nb", 0.9127, 0.6884, 0.8931], ["O", 0.7796, 0.9283, 0.8587], ["O", 0.2415, 0.5641, 0.8545], ["O", 0.8219, 0.192, 0.6191], ["Ga", 0.5207, 0.3532, 0.6918], ["O", 0.7103, 0.0457, 0.6674], ["O", 0.0, 0.0083, 0.6189], ["O", 0.0934, 0.7092, 0.8754], ["Nb", 0.3499, 0.9957, 0.9369], ["Ga", 0.7827, 0.7823, 0.8359], ["Ga", 0.4832, 0.3117, 0.6358], ["O", 0.8727, 0.8287, 0.9082], ["O", 0.6755, 0.8433, 0.9659], ["Nb", 0.6913, 0.1863, 0.6479], ["O", 0.5261, 0.0052, 0.6205], ["O", 0.8986, 0.2744, 0.783], ["O", 0.4956, 0.9903, 0.9668], ["Nb", 0.152, 0.6319, 0.9403], ["O", 0.1688, 0.2973, 0.8373], ["O", 0.0168, 0.6804, 0.9261], ["Nb", 0.261, 0.2381, 0.9335], ["O", 0.3286, 0.1661, 0.6187], ["O", 0.3354, 0.6855, 0.6203], ["O", 0.624, 0.9036, 0.7111], ["Nb", 0.6406, 0.5003, 0.9407], ["O", 0.898, 0.2023, 0.7144], ["O", 0.7387, 0.5915, 0.7461], ["O", 0.4471, 0.3478, 0.923], ["O", 0.6133, 0.6662, 0.8566], ["Ga", 0.4938, 0.8215, 0.641], ["O", 0.9362, 0.0967, 0.8157], ["O", 0.5229, 0.4959, 0.6209], ["O", 0.1965, 0.3175, 0.9637], ["Ga", 0.0589, 0.389, 0.7154], ["O", 0.6556, 0.3366, 0.7812], ["Ga", 0.3719, 0.5869, 0.7837], ["O", 0.5331, 0.2242, 0.6669], ["O", 0.9976, 0.004, 0.9631], ["O", 0.1778, 0.279, 0.9009], ["O", 0.2134, 0.357, 0.713], ["O", 0.4651, 0.3215, 0.7291], ["Nb", 0.6797, 0.6765, 0.651], ["O", 0.008, 0.5102, 0.6191], ["O", 0.1508, 0.2069, 0.7679], ["O", 0.6971, 0.136, 0.8268], ["Nb", 0.8407, 0.7811, 0.7578], ["O", 0.6517, 0.8176, 0.6198], ["O", 0.649, 0.3157, 0.6184], ["Nb", 0.1377, 0.3693, 0.8702], ["O", 0.3333, 0.1464, 0.9658], ["O", 0.3901, 0.8668, 0.6682], ["Ga", 0.2979, 0.3264, 0.7435], ["O", 0.7513, 0.5149, 0.9056], ["O", 0.6395, 0.7723, 0.757], ["Ga", 0.9895, 0.5003, 0.6562], ["O", 0.7997, 0.6521, 0.964], ["O", 0.346, 0.6614, 0.7496], ["O", 0.1701, 0.8378, 0.619], ["O", 0.4569, 0.0537, 0.7968], ["O", 0.5296, 0.6962, 0.6644], ["O", 0.6009, 0.644, 0.9184], ["Nb", 0.3671, 0.8732, 0.81], ["O", 0.1887, 0.4679, 0.795], ["O", 0.4673, 0.7758, 0.7989], ["O", 0.3449, 0.8765, 0.8487]]}, "definitions": "The barrier for holes is the channel's valence edge less the insulator's, and that for electrons is the insulator's conduction edge less the channel's. By our own rule, the glass's valence edge passes over one filled level for every 20 anions, which in oxides usually puts it 0.2 to 0.7 eV under the highest, and with nitrogen can put it further. Its conduction edge passes over up to as many empty levels that are spread over fewer than ten atoms.", "run_times": ["r²SCAN and HSE06 on the channel's crystal (8 atoms): 8 s on 16 vCPUs (Intel Xeon).", "melt, quench and vibrations of the glass with PET-MAD, 6 runs (105 atoms): 1,709 to 2,204 s each on 4 vCPUs (AMD EPYC, Intel Xeon).", "r²SCAN relaxation of the glass in the DFT code, 6 runs (105 atoms): 209 to 713 s each on 16 vCPUs (AMD EPYC).", "levels of the glass in the DFT code, once with HSE06 and twice with dielectric-dependent PBE0, 6 runs (105 atoms): 362 to 730 s each on 16 vCPUs (AMD EPYC, Intel Xeon).", "melt and quench of the insulator on the channel with PET-MAD, 10 runs (279 atoms): 1,047 to 1,952 s each on 16 vCPUs (AMD EPYC, Intel Xeon).", "r²SCAN relaxation of the stack in the DFT code, 10 runs (375 atoms): 314 to 676 s each on 16 vCPUs (AMD EPYC, Intel Xeon)."]}